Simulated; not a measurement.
{"formula": "MgIn2Te4", "space_group": "R-3m", "property": "band gap under pressure", "method": {"name": "r²SCAN+rVV10, from cells of slightly less and more volume with the shape and atoms relaxed, at 0 K", "program": "dft", "known_error": "In our tests of r²SCAN on nine mostly stiff crystals without moments, the gap's dE/d ln V was on average 1.0 eV from the measured one and its dE/dP 7 meV per GPa, though a soft crystal's error per GPa can be many times that."}, "notes": ["Its molecules, chains or layers are only weakly bound to one another, so the modulus, and any slope per GPa, is rough.", "The slopes leave out spin–orbit coupling, which can change them.", "The remaining notes are on the crystal's structure and ground state.", "Without spin–orbit coupling, a narrow gap in r²SCAN+rVV10 of a compound of Sb, Te, Hg or Tl can be too wide as well as too narrow.", "With spin–orbit coupling a gap in r²SCAN+rVV10 is usually too narrow, so it needn't be nearer the real one than the gap without."], "caution": "The crystal's structure or ground state is in some doubt; see the notes after the results.", "values": {"gap_slope_with_pressure_meV_per_GPa": 72.7, "gap_slope_with_log_volume_eV": -1.96, "least_direct_gap_slope_with_log_volume_eV": -1.9, "hydrostatic_bulk_modulus_GPa": 27.0}, "structure": {"cell": {"a": 4.381, "c": 43.156}, "sites": [["Mg", "3a", 0, 0, 0], ["In", "6c", 0, 0, 0.2365], ["Te", "6c", 0, 0, 0.1275], ["Te", "6c", 0, 0, 0.2993]], "relaxed_in": "r²SCAN+rVV10", "starting_structure": "a guess, made by putting other elements into a known structure and scaling its cell"}, "ground_state": {"method": "r²SCAN+rVV10", "program": "dft", "energy_above_hull_meV_per_atom": 11, "band_gap_eV": 0.63, "band_gap_with_spin_orbit_eV": 0.42, "magnetic_order": "none"}, "notes_on_the_results": {"notes": ["With 2% less and more volume (steps of 0.02 in ln V), and the shape and atoms relaxed, the pressure changes by +0.59 and −0.49 GPa, which is a bulk modulus of 27.0 GPa. Each 1% of volume changes a by 0.26% and c by 0.48%.", "The r²SCAN+rVV10 gap changes by +42 meV when squeezed and by −36 meV when stretched, so dE/d ln V is −1.96 eV and dE/dP is 72.7 meV per GPa.", "The least direct gap changes by +41 meV when squeezed and by −35 meV when stretched, so its dE/d ln V is −1.90 eV and its dE/dP is 70.5 meV per GPa.", "The remaining notes are on the crystal's structure and ground state.", "The crystal lies 11 meV per atom above another structure of this formula, one from the Materials Project in space group I-4."]}, "run_times": {"this_property": ["r²SCAN+rVV10 relaxation in a fixed cell, 7 runs (7 atoms, 196 k-points): from 4 s (1 step) to 10 s (5 steps) on 16 vCPUs, summing to 55 s.", "r²SCAN+rVV10 single point with band energies, 3 runs (7 atoms, 98 k-points, bands at 27 k-points): 9 s each on 4 vCPUs (Intel Xeon), summing to 27 s.", "Together these used 16 vCPU-minutes."]}}